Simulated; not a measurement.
{"series": "CCCH2O* + O* → CCCHO* + OH*, on the clean faces of conductors", "what_changes": "the face", "about": "These values are gathered from the members' own records, and the series may have further members that aren't given here. A pair of members is compared in the methods that have both. The methods disagree on it if two put it in opposite orders, each by more than any stated margin, and it's otherwise too close to tell if one is within that margin. Signs are counted likewise. A percentage is null where the mean size is within the margin. Agreement between methods doesn't show that they're right.", "quantities": [{"quantity": "the reaction's energy, in eV", "methods_and_checks": ["Plane-wave PAW DFT. rev-vdW-DF2 made the structures and vibrations, from starts that learned potentials proposed, and r²SCAN+rVV10, optB88-vdW and RPBE are single points on those structures. optB88-vdW is close kin to rev-vdW-DF2, so their agreement shows little, and RPBE has no dispersion, so it binds large fragments too weakly. A star marks what is adsorbed. Each fragment is alone in its cell on a clean face, where a film that grows is crowded and rough. Energies are electronic, with no zero-point energy unless they say so. Against 9 binding energies of H, O and small molecules on Ru, Rh and Ir, derived from measurements, the mean absolute error was 0.33 eV (29% of the mean size) in rev-vdW-DF2, 0.49 (43%) in r²SCAN+rVV10, 0.33 (29%) in optB88-vdW and 0.29 (25%) in RPBE. In rev-vdW-DF2, all of them were too strong. RPBE's error is mostly that of NH₃ and two alkanes, which it binds too weakly or not at all. In rev-vdW-DF2, 7 differences between them of over 0.2 eV (0.61 on average) were 25% off, and 100% had the right sign. So rev-vdW-DF2 missed our pass mark (0.2 eV and 25%, with differences under 50% off and 85% right in sign). Trends between faces are barely tested. No measured case had a halogen, a precursor or a large ligand, or was on Mo or a compound."], "members": [{"member": "Cu(111)", "rev-vdW-DF2": -0.34, "r²SCAN+rVV10": -0.25, "optB88-vdW": -0.33, "RPBE": -0.46}, {"member": "Ir(100)", "rev-vdW-DF2": -0.38, "r²SCAN+rVV10": -0.49, "optB88-vdW": -0.34, "RPBE": -0.34}], "agreement": {"margin": 0.05, "all methods but RPBE": {"on_each_member's_sign": {"agree": 2, "disagree": 0}, "on_each_pair's_order": {"agree": 0, "disagree": 0, "too_close_to_tell": 1}}, "all methods": {"on_each_member's_sign": {"agree": 2, "disagree": 0}, "on_each_pair's_order": {"agree": 0, "disagree": 1}}, "r²SCAN+rVV10 against rev-vdW-DF2": {"on_each_member's_sign": {"agree": 2, "disagree": 0}, "on_each_pair's_order": {"agree": 0, "disagree": 0, "too_close_to_tell": 1}, "mean_difference": -0.01, "mean_absolute_difference_as_percent_of_the_mean_size": 27.8, "mean_absolute_difference_in_changes_between_members_as_percent_of_their_mean_size": null}, "optB88-vdW against rev-vdW-DF2": {"on_each_member's_sign": {"agree": 2, "disagree": 0}, "on_each_pair's_order": {"agree": 0, "disagree": 0, "too_close_to_tell": 1}, "mean_difference": 0.025, "mean_absolute_difference_as_percent_of_the_mean_size": 6.9, "mean_absolute_difference_in_changes_between_members_as_percent_of_their_mean_size": null}, "RPBE against rev-vdW-DF2": {"on_each_member's_sign": {"agree": 2, "disagree": 0}, "on_each_pair's_order": {"agree": 0, "disagree": 0, "too_close_to_tell": 1}, "mean_difference": -0.04, "mean_absolute_difference_as_percent_of_the_mean_size": 22.2, "mean_absolute_difference_in_changes_between_members_as_percent_of_their_mean_size": null}}}, {"quantity": "the barrier, as the rise from the reactants to the highest of them, the top and the products, in eV", "methods_and_checks": ["Plane-wave PAW DFT. rev-vdW-DF2 made the structures and vibrations, from starts that learned potentials proposed, and r²SCAN+rVV10, optB88-vdW and RPBE are single points on those structures. optB88-vdW is close kin to rev-vdW-DF2, so their agreement shows little, and RPBE has no dispersion, so it binds large fragments too weakly. A star marks what is adsorbed. Each fragment is alone in its cell on a clean face, where a film that grows is crowded and rough. Energies are electronic, with no zero-point energy unless they say so. Against 15 barriers of small molecules on Ru, Rh, Ir and NiAl, derived from measurements (three are those of functionals that match molecular beams, one of them RPBE), the mean absolute error was 0.41 eV (46% of the mean size) in rev-vdW-DF2, 0.50 (55%) in r²SCAN+rVV10, 0.35 (39%) in optB88-vdW and 0.16 (18%) in RPBE. On average rev-vdW-DF2 put the 7 from the gas 0.56 eV (77%) too low, the 5 splittings on the surface 0.29 eV (31%) too low and the 3 recombinations 0.28 eV (22%) too high. In rev-vdW-DF2, 29 differences between them of over 0.2 eV (0.87 on average) were 58% off, and 86% had the right sign. So rev-vdW-DF2 missed our pass mark (0.2 eV and 25%, with differences under 50% off and 85% right in sign). RPBE met it. Trends between faces are barely tested. No measured case had a halogen, a precursor or a large ligand, or was on Mo or a silicide."], "members": [{"member": "Cu(111)", "rev-vdW-DF2": 0.77, "r²SCAN+rVV10": 0.92, "optB88-vdW": 0.81, "RPBE": 0.81}, {"member": "Ir(100)", "rev-vdW-DF2": 1.21, "r²SCAN+rVV10": 1.33, "optB88-vdW": 1.22, "RPBE": 1.22}], "agreement": {"margin": 0.05, "all methods but RPBE": {"on_each_member's_sign": {"agree": 2, "disagree": 0}, "on_each_pair's_order": {"agree": 1, "disagree": 0}}, "all methods": {"on_each_member's_sign": {"agree": 2, "disagree": 0}, "on_each_pair's_order": {"agree": 1, "disagree": 0}}, "r²SCAN+rVV10 against rev-vdW-DF2": {"on_each_member's_sign": {"agree": 2, "disagree": 0}, "on_each_pair's_order": {"agree": 1, "disagree": 0}, "mean_difference": 0.135, "mean_absolute_difference_as_percent_of_the_mean_size": 13.6, "mean_absolute_difference_in_changes_between_members_as_percent_of_their_mean_size": 6.8}, "optB88-vdW against rev-vdW-DF2": {"on_each_member's_sign": {"agree": 2, "disagree": 0}, "on_each_pair's_order": {"agree": 1, "disagree": 0}, "mean_difference": 0.025, "mean_absolute_difference_as_percent_of_the_mean_size": 2.5, "mean_absolute_difference_in_changes_between_members_as_percent_of_their_mean_size": 6.8}, "RPBE against rev-vdW-DF2": {"on_each_member's_sign": {"agree": 2, "disagree": 0}, "on_each_pair's_order": {"agree": 1, "disagree": 0}, "mean_difference": 0.025, "mean_absolute_difference_as_percent_of_the_mean_size": 2.5, "mean_absolute_difference_in_changes_between_members_as_percent_of_their_mean_size": 6.8}}}]}